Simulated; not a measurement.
{"material": "amorphous Nb₆₁Si₂₆Zr₁₃ oxide", "family": "optical oxide films and glasses", "design": {"base": "Nb", "second": "Si", "second_percent": 26, "third": "Zr", "third_percent": 13, "fourth": null, "fourth_percent": 0}, "nominal_atomic_percent": {"Nb": 18.46, "O": 69.74, "Si": 7.87, "Zr": 3.93}, "method": "One cell of this glass, which learned potentials quenched from the melt and DFT then relaxed. One cell's values scatter about the glass's. Springs kept the hot anions from pairing. So fast a quench leaves more disorder than a real glass has, and the composition may really crystallise or unmix. VASP then calculated the cells in r²SCAN+rVV10 at one k-point, without spin. A learned potential proposes how the ions follow a strain or a field, and directions in which it slides are pinned. That can leave one cell's modulus a fifth too high. The moduli are Voigt's averages, an upper bound. Neighbours are counted within 1.32 times the cation's usual distance to its three nearest anions, and their means are over the cations. The mean bond length averages each kind of bond's median. The formation energy is from the elements' crystals and molecules, with no correction. The electrons' responses are plain r²SCAN's. The spectrum is of independent electrons on a finer mesh, with the empty bands raised by HSE06's shift. Tauc's line is fitted where α is 30,000 to 200,000 per cm, and no gap is given where it ends well below the cells' lowest transitions. The index is at 633 nm, from ε∞ in a finite field, with that spectrum's dispersion.", "check_against_measurements": {"summary": "Against measurements on dense films and bulk glasses of oxides and oxynitrides, this method's mean error, and its root-mean-square error in a change, were: density 1% low and 5% (45 cases); Young's modulus 18% low and 21% (29 cases); index 1% high and 3% (34 cases); dielectric constant κ 3% low and 37% (76 cases); Tauc gap 13% low and 23% (31 cases, and 1 with no value). Over amorphous materials of all sorts, they were 1% high and 2% for 50 bond lengths, and 1% high and 13% for 53 coordination numbers. No formation energy or thermal conductivity was compared.", "properties": {"density": {"bar": "met", "least_change_taken_as_resolved": "12%"}, "Young's modulus": {"bar": "missed, with an error in a change of 21% (23% among films), against a bar of 11% and 64% for predicting no change", "least_change_taken_as_resolved": "26%"}, "refractive index": {"bar": "missed, with an error in a change of 4.1% among films, against a bar of 3.5% and 19% for predicting no change", "least_change_taken_as_resolved": "7%"}, "dielectric constant κ": {"bar": "missed, with an error in a change of 37% (45% among films), against a bar of 15% and 90% for predicting no change", "least_change_taken_as_resolved": "57%"}, "Tauc gap": {"bar": "missed, with an error in a change of 23%, against a bar of 9% and 39% for predicting no change", "least_change_taken_as_resolved": "26%"}, "mean bond length": {"bar": "missed, with an error in a change of 2.7% among films, against a bar of 2% and 22% for predicting no change", "least_change_taken_as_resolved": "4%"}, "mean coordination number": {"bar": "missed, with an error in a change of 13% (15% among films), against a bar of 10% and 69% for predicting no change", "least_change_taken_as_resolved": "17%"}}}, "atoms_in_the_cell": {"Nb": 18, "O": 69, "Si": 8, "Zr": 4}, "density_g_per_cm3": 3.491, "youngs_modulus_gpa": 57.49, "mean_coordination": 5.033, "mean_bond_length_angstrom": 1.896, "formation_energy_ev_per_atom": -2.94, "bulk_modulus_gpa": 36.136, "shear_modulus_gpa": 23.278, "failures": [], "structure_from_the_learned_potential": {"cubic_cell_side_angstrom": 11.695, "positions_angstrom": {"Nb": [[4.753, 6.018, 10.848], [3.42, 11.523, 4.834], [10.008, 9.72, 11.185], [10.462, 9.728, 3.003], [5.724, 4.807, 2.435], [10.226, 4.807, 4.928], [0.604, 4.265, 2.765], [10.612, 8.513, 6.503], [0.907, 1.707, 9.598], [6.113, 2.241, 4.147], [5.798, 9.666, 1.024], [4.607, 8.108, 4.036], [0.153, 5.869, 7.647], [10.85, 1.404, 0.864], [2.461, 8.582, 6.647], [7.725, 4.085, 6.797], [7.33, 8.274, 10.254], [5.506, 7.111, 7.422]], "O": [[6.572, 6.478, 10.835], [4.427, 9.891, 4.637], [10.978, 5.525, 3.3], [9.427, 3.58, 6.355], [11.454, 6.538, 11.137], [8.445, 9.954, 10.23], [1.146, 11.592, 8.976], [6.079, 7.686, 5.457], [7.06, 6.083, 2.147], [10.076, 11.451, 0.192], [7.388, 5.935, 6.949], [1.667, 7.945, 0.656], [6.368, 11.242, 1.341], [2.163, 10.135, 5.774], [7.677, 1.163, 4.218], [10.781, 4.727, 8.632], [11.54, 11.159, 2.734], [5.787, 8.622, 2.7], [4.654, 6.83, 9.165], [0.139, 4.874, 6.105], [3.833, 9.781, 0.979], [11.133, 3.229, 4.171], [11.283, 10.017, 7.463], [6.743, 3.161, 2.597], [8.599, 7.868, 3.329], [9.291, 7.733, 10.637], [10.906, 2.023, 9.056], [9.402, 6.506, 1.218], [8.319, 5.111, 4.653], [0.678, 1.121, 11.414], [8.81, 8.766, 6.23], [3.993, 4.427, 9.933], [1.096, 5.314, 1.267], [2.345, 5.978, 10.819], [1.057, 1.703, 5.83], [4.219, 7.333, 0.442], [1.428, 3.505, 10.307], [3.464, 0.893, 6.374], [6.987, 7.965, 8.486], [10.448, 8.976, 1.246], [9.973, 2.589, 11.54], [4.779, 3.727, 3.95], [8.858, 10.685, 3.255], [1.834, 5.384, 8.407], [3.023, 3.506, 6.125], [0.481, 2.394, 2.103], [4.297, 8.536, 7.263], [4.907, 4.726, 0.826], [3.225, 7.213, 5.314], [0.888, 7.515, 6.467], [11.495, 9.662, 10.081], [2.037, 4.57, 3.785], [9.709, 1.392, 2.48], [6.484, 2.982, 5.894], [9.233, 5.069, 10.768], [7.863, 3.496, 8.575], [4.798, 5.547, 6.745], [2.117, 0.363, 3.731], [10.049, 6.619, 5.711], [10.734, 7.403, 8.082], [5.911, 9.323, 10.774], [3.121, 8.089, 2.8], [11.079, 8.966, 4.592], [4.81, 6.096, 3.59], [10.205, 0.541, 4.875], [4.883, 0.875, 4.012], [1.852, 9.085, 8.433], [7.566, 8.437, 0.859], [2.158, 2.235, 8.227]], "Si": [[8.142, 7.281, 1.881], [1.192, 6.477, 0.156], [9.855, 6.395, 11.374], [2.397, 4.67, 9.778], [0.629, 10.101, 8.728], [3.151, 8.328, 1.207], [2.389, 2.135, 6.644], [9.066, 0.551, 3.726]], "Zr": [[3.624, 5.067, 5.107], [9.581, 3.52, 9.639], [8.062, 7.159, 5.185], [0.193, 1.272, 4.114]]}}, "structure_relaxed_by_dft": {"cubic_cell_side_angstrom": 11.699, "positions_angstrom": {"Nb": [[4.753, 6.001, 10.87], [3.393, 11.511, 4.848], [10.026, 9.744, 11.203], [10.462, 9.671, 3.022], [5.762, 4.803, 2.426], [10.221, 4.805, 4.956], [0.587, 4.293, 2.768], [10.62, 8.51, 6.513], [0.891, 1.713, 9.591], [6.104, 2.231, 4.151], [5.801, 9.672, 1.057], [4.624, 8.086, 4.048], [0.168, 5.858, 7.647], [10.861, 1.445, 0.851], [2.462, 8.565, 6.658], [7.686, 4.156, 6.76], [7.325, 8.302, 10.274], [5.524, 7.09, 7.445]], "O": [[6.562, 6.494, 10.829], [4.375, 9.873, 4.615], [10.98, 5.555, 3.334], [9.413, 3.624, 6.394], [11.468, 6.535, 11.096], [8.444, 9.984, 10.276], [1.156, 11.609, 8.957], [6.096, 7.705, 5.437], [7.097, 6.086, 2.161], [10.111, 11.471, 0.206], [7.417, 6.029, 6.981], [1.671, 7.956, 0.642], [6.397, 11.239, 1.392], [2.135, 10.122, 5.8], [7.65, 1.138, 4.171], [10.808, 4.714, 8.633], [11.53, 11.116, 2.802], [5.812, 8.604, 2.721], [4.669, 6.785, 9.128], [0.135, 4.85, 6.099], [3.832, 9.786, 1.026], [11.105, 3.248, 4.159], [11.299, 10.004, 7.476], [6.773, 3.175, 2.608], [8.663, 7.878, 3.308], [9.29, 7.752, 10.619], [10.888, 2.003, 9.052], [9.424, 6.494, 1.184], [8.274, 5.113, 4.704], [0.678, 1.141, 11.418], [8.814, 8.783, 6.232], [3.996, 4.417, 9.933], [1.079, 5.343, 1.272], [2.362, 5.971, 10.826], [1.022, 1.752, 5.821], [4.228, 7.352, 0.42], [1.403, 3.516, 10.321], [3.404, 0.86, 6.401], [6.967, 8.024, 8.501], [10.448, 8.969, 1.237], [9.979, 2.645, 11.547], [4.765, 3.71, 3.892], [8.879, 10.655, 3.288], [1.853, 5.386, 8.407], [3.045, 3.486, 6.113], [0.478, 2.41, 2.111], [4.307, 8.518, 7.23], [4.954, 4.739, 0.799], [3.227, 7.174, 5.324], [0.893, 7.489, 6.474], [11.514, 9.679, 10.093], [2.023, 4.573, 3.793], [9.733, 1.366, 2.48], [6.483, 2.989, 5.866], [9.225, 5.089, 10.716], [7.834, 3.576, 8.534], [4.907, 5.501, 6.683], [2.093, 0.357, 3.747], [10.046, 6.614, 5.73], [10.745, 7.386, 8.089], [5.902, 9.345, 10.81], [3.13, 8.025, 2.802], [11.097, 8.921, 4.619], [4.852, 6.082, 3.602], [10.179, 0.577, 4.895], [4.855, 0.871, 4.062], [1.869, 9.075, 8.45], [7.571, 8.428, 0.855], [2.127, 2.287, 8.223]], "Si": [[8.177, 7.28, 1.868], [1.191, 6.489, 0.14], [9.864, 6.407, 11.334], [2.397, 4.658, 9.782], [0.649, 10.104, 8.738], [3.157, 8.321, 1.217], [2.364, 2.136, 6.641], [9.061, 0.532, 3.721]], "Zr": [[3.644, 5.05, 5.1], [9.557, 3.518, 9.61], [8.065, 7.194, 5.181], [0.166, 1.276, 4.109]]}}, "run_times": ["melt and quench on the learned potential PET-MAD-S 1.6, 6 runs (96 to 103 atoms): 3,852 to 4,677 s each on 4 vCPUs (Intel Xeon).", "r²SCAN+rVV10 relaxation in VASP, 6 runs (96 to 103 atoms): 295 to 585 s each on 16 vCPUs (AMD EPYC, Intel Xeon).", "r²SCAN response to a field in VASP, 4 runs (96 to 99 atoms): 1,365 to 2,463 s each on 16 vCPUs (Intel Xeon).", "r²SCAN+rVV10 force constants in VASP, 4 runs (96 to 99 atoms): 456 to 862 s each on 16 vCPUs (AMD EPYC, Intel Xeon).", "r²SCAN+rVV10 elastic constants in VASP, 6 runs (96 to 103 atoms): 795 to 2,155 s each on 16 vCPUs (AMD EPYC, Intel Xeon).", "HSE06 levels in VASP, 4 runs (96 to 99 atoms): 229 to 238 s each on 16 vCPUs (AMD EPYC, Intel Xeon).", "r²SCAN optical spectrum in VASP, 4 runs (96 to 99 atoms): 619 to 1,046 s each on 16 vCPUs (AMD EPYC, Intel Xeon).", "r²SCAN response to a field in VASP (again, by damped steps, as the Born charges had missed their sum rule) (99 atoms): 2,760 s on 16 vCPUs (Intel Xeon)."]}